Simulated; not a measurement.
{"material": "amorphous Si₀.₆Nb₀.₄O₁.₆N₀.₄ on GaN", "family": "amorphous insulators on GaN and silicon carbide", "design": {"channel": "GaN", "host": "Si", "guest": "Nb", "share": 0.4, "nitrogen": 0.2}, "what": "one periodic stack of amorphous Si₀.₆Nb₀.₄O₁.₆N₀.₄ and GaN(0001), with two interfaces", "formula": "Ga120Nb16H18N138O70Si24", "method": "Quenched from the melt with the learned potential PET-MAD, and partly relaxed in r²SCAN with the channel's inner planes held. The barriers use this stack's line-up, HSE06 edges for the channel, and dielectric-dependent PBE0 edges for the vibrating glass. The channel is two mirrored halves, whose backs are capped with hydrogen and face each other across a gap.", "check_against_measurements": {"summary": "Barriers for holes were compared with 18 photoemission values from three groups, mostly of simple oxides on GaN. A change of insulator within one group's values was 0.63 eV off, against 1.03 eV for predicting no change, but among the metal oxides alone it was hardly better than predicting no change. Barriers for electrons failed the same check (1.6 eV off, no better than no change), and oxynitrides, the interface's own dipole and the other properties are unchecked.", "properties": {"barrier for holes": {"bar": "missed, with an error in a change of 0.63 eV, where 0.5 was allowed and predicting no change gives 1.03", "least_change_taken_as_resolved": "0.65 eV"}}, "failed": {"barrier for electrons": "an error in a change of 1.63 eV, against a bar of 0.50 and 1.60 for predicting no change"}}, "known_limit": "Against 12 measured cases on GaN and SiC, ten of this method's conduction edges were within about 0.8 eV, as often high as low. MgO's was about 3 eV too low, and that of an oxide of Al and Ti 1.5 eV too high. So a change in the barrier for electrons between insulators was no better than predicting none.", "caveats": ["By our own rule, a cell is partly crystallised if its cations' strongest Bragg peak is over half a perfect crystal's. Glassy ones have 0.15 to 0.4 of it, and some lie between.", "The hybrid's gaps of these glasses can miss those of real films by about 2 eV either way. Silica's is 9.9 eV against a measured 8.9 (Afanas'ev and Stesmans, 2000), and MgO's barriers on GaN are 2.3 eV for holes and 0.1 for electrons, against a measured 1.2 and 2.8 (Supardan and colleagues, 2019)."], "against_photoemission": "This very pair wasn't compared. In the check's SiO₂ on GaN, the barrier for holes is within 0.1 eV of the median of 2 series of measurements (whose values span 1.2 eV). Nitrogen moves the valence edge, and this design may miss by another amount.", "quench_ps": 13.8, "partly_crystallised": false, "strongest_bragg_peak_of_the_cations": 0.245, "barriers_ev": {"electrons": 2.383, "holes": -0.342}, "r2scan_gap_at_one_k_point_ev": 0.294, "largest_force_left_ev_angstrom": 0.082, "structure_from_learned_potential": {"lattice_angstrom": [[9.567, 5.524, 0.0], [-9.567, 5.524, 0.0], [0.0, 0.0, 48.972]], "sites_fractional": [["Ga", 0.0029, 0.5033, 0.5733], ["Ga", 0.1591, 0.8276, 0.5697], ["Ga", 0.0001, 0.0029, 0.5731], ["Ga", 0.1663, 0.3353, 0.5671], ["Ga", 0.3315, 0.6742, 0.5736], ["Ga", 0.3459, 0.1635, 0.5722], ["Ga", 0.4968, 0.5015, 0.5719], ["Ga", 0.6662, 0.8362, 0.567], ["Ga", 0.4945, 0.0145, 0.5735], ["Ga", 0.6691, 0.3456, 0.5753], ["Ga", 0.8252, 0.6652, 0.5741], ["Ga", 0.8349, 0.1691, 0.5742], ["N", 0.1658, 0.666, 0.5579], ["N", 0.3234, 0.9919, 0.5574], ["N", 0.1739, 0.1694, 0.5617], ["N", 0.3315, 0.5063, 0.5603], ["N", 0.5013, 0.8443, 0.5617], ["N", 0.4996, 0.3361, 0.5591], ["N", 0.6633, 0.6688, 0.5584], ["N", 0.8344, 0.0026, 0.5595], ["N", 0.6697, 0.1742, 0.5616], ["N", 0.836, 0.5042, 0.5605], ["N", 0.9926, 0.832, 0.5597], ["N", 0.9991, 0.3342, 0.5596], ["Ga", 0.1661, 0.6662, 0.5191], ["Ga", 0.3321, 0.9987, 0.5185], ["Ga", 0.1681, 0.1656, 0.5197], ["Ga", 0.3346, 0.5023, 0.5194], ["Ga", 0.4987, 0.835, 0.5198], ["Ga", 0.5007, 0.3335, 0.5197], ["Ga", 0.6673, 0.666, 0.5188], ["Ga", 0.8347, 0.0016, 0.5193], ["Ga", 0.6674, 0.1685, 0.5209], ["Ga", 0.8334, 0.5002, 0.5205], ["Ga", 0.9983, 0.8321, 0.5198], ["Ga", 0.9984, 0.3339, 0.5193], ["N", 0.0, 0.5, 0.5068], ["N", 0.1667, 0.8333, 0.5068], ["N", 0.0, 0.0, 0.5068], ["N", 0.1667, 0.3333, 0.5068], ["N", 0.3333, 0.6667, 0.5068], ["N", 0.3333, 0.1667, 0.5068], ["N", 0.5, 0.5, 0.5068], ["N", 0.6667, 0.8333, 0.5068], ["N", 0.5, 0.0, 0.5068], ["N", 0.6667, 0.3333, 0.5068], ["N", 0.8333, 0.6667, 0.5068], ["N", 0.8333, 0.1667, 0.5068], ["Ga", 0.0, 0.5, 0.4669], ["Ga", 0.1667, 0.8333, 0.4669], ["Ga", 0.0, 0.0, 0.4669], ["Ga", 0.1667, 0.3333, 0.4669], ["Ga", 0.3333, 0.6667, 0.4669], ["Ga", 0.3333, 0.1667, 0.4669], ["Ga", 0.5, 0.5, 0.4669], ["Ga", 0.6667, 0.8333, 0.4669], ["Ga", 0.5, 0.0, 0.4669], ["Ga", 0.6667, 0.3333, 0.4669], ["Ga", 0.8333, 0.6667, 0.4669], ["Ga", 0.8333, 0.1667, 0.4669], ["N", 0.1667, 0.6667, 0.4538], ["N", 0.3333, 1.0, 0.4538], ["N", 0.1667, 0.1667, 0.4538], ["N", 0.3333, 0.5, 0.4538], ["N", 0.5, 0.8333, 0.4538], ["N", 0.5, 0.3333, 0.4538], ["N", 0.6667, 0.6667, 0.4538], ["N", 0.8333, 1.0, 0.4538], ["N", 0.6667, 0.1667, 0.4538], ["N", 0.8333, 0.5, 0.4538], ["N", 0.0, 0.8333, 0.4538], ["N", 1.0, 0.3333, 0.4538], ["Ga", 0.1667, 0.6667, 0.4138], ["Ga", 0.3333, 1.0, 0.4138], ["Ga", 0.1667, 0.1667, 0.4138], ["Ga", 0.3333, 0.5, 0.4138], ["Ga", 0.5, 0.8333, 0.4138], ["Ga", 0.5, 0.3333, 0.4138], ["Ga", 0.6667, 0.6667, 0.4138], ["Ga", 0.8333, 1.0, 0.4138], ["Ga", 0.6667, 0.1667, 0.4138], ["Ga", 0.8333, 0.5, 0.4138], ["Ga", 0.0, 0.8333, 0.4138], ["Ga", 1.0, 0.3333, 0.4138], ["N", 0.0, 0.5, 0.4008], ["N", 0.1667, 0.8333, 0.4008], ["N", 0.0, 0.0, 0.4008], ["N", 0.1667, 0.3333, 0.4008], ["N", 0.3333, 0.6667, 0.4008], ["N", 0.3333, 0.1667, 0.4008], ["N", 0.5, 0.5, 0.4008], ["N", 0.6667, 0.8333, 0.4008], ["N", 0.5, 0.0, 0.4008], ["N", 0.6667, 0.3333, 0.4008], ["N", 0.8333, 0.6667, 0.4008], ["N", 0.8333, 0.1667, 0.4008], ["Ga", 0.0, 0.5, 0.3608], ["Ga", 0.1667, 0.8333, 0.3608], ["Ga", 0.0, 0.0, 0.3608], ["Ga", 0.1667, 0.3333, 0.3608], ["Ga", 0.3333, 0.6667, 0.3608], ["Ga", 0.3333, 0.1667, 0.3608], ["Ga", 0.5, 0.5, 0.3608], ["Ga", 0.6667, 0.8333, 0.3608], ["Ga", 0.5, 0.0, 0.3608], ["Ga", 0.6667, 0.3333, 0.3608], ["Ga", 0.8333, 0.6667, 0.3608], ["Ga", 0.8333, 0.1667, 0.3608], ["N", 0.1667, 0.6667, 0.3477], ["N", 0.3333, 1.0, 0.3477], ["N", 0.1667, 0.1667, 0.3477], ["N", 0.3333, 0.5, 0.3477], ["N", 0.5, 0.8333, 0.3477], ["N", 0.5, 0.3333, 0.3477], ["N", 0.6667, 0.6667, 0.3477], ["N", 0.8333, 1.0, 0.3477], ["N", 0.6667, 0.1667, 0.3477], ["N", 0.8333, 0.5, 0.3477], ["N", 0.0, 0.8333, 0.3477], ["N", 1.0, 0.3333, 0.3477], ["H", 0.3333, 1.0, 0.3269], ["H", 0.1667, 0.1667, 0.3269], ["H", 0.3333, 0.5, 0.3269], ["H", 0.5, 0.8333, 0.3269], ["H", 0.6667, 0.6667, 0.3269], ["H", 0.6667, 0.1667, 0.3269], ["H", 0.8333, 0.5, 0.3269], ["H", 0.0, 0.8333, 0.3269], ["H", 1.0, 0.3333, 0.3269], ["Ga", 0.0049, 0.501, 0.9989], ["Ga", 0.1675, 0.8339, 0.9998], ["Ga", 0.0061, 0.0038, 0.9997], ["Ga", 0.1667, 0.3295, 0.0001], ["Ga", 0.3404, 0.6677, 0.0017], ["Ga", 0.3363, 0.1744, 0.0022], ["Ga", 0.5026, 0.4992, 0.0021], ["Ga", 0.6705, 0.8357, 0.0015], ["Ga", 0.4916, 0.9975, 0.9974], ["Ga", 0.6682, 0.3336, 0.001], ["Ga", 0.8337, 0.6646, 0.9993], ["Ga", 0.83, 0.165, 0.0], ["N", 0.1716, 0.6669, 0.0124], ["N", 0.3313, 0.0028, 0.0129], ["N", 0.1668, 0.1689, 0.015], ["N", 0.334, 0.4979, 0.0128], ["N", 0.5009, 0.8369, 0.0127], ["N", 0.5058, 0.3376, 0.015], ["N", 0.669, 0.6672, 0.0139], ["N", 0.8375, 0.0021, 0.0125], ["N", 0.6612, 0.1624, 0.013], ["N", 0.8399, 0.5, 0.0128], ["N", 0.9992, 0.832, 0.012], ["N", 0.0003, 0.3325, 0.012], ["Ga", 0.1668, 0.6665, 0.0529], ["Ga", 0.3337, 0.0004, 0.0528], ["Ga", 0.1664, 0.1668, 0.0538], ["Ga", 0.3332, 0.4991, 0.0533], ["Ga", 0.5004, 0.8349, 0.053], ["Ga", 0.5011, 0.3339, 0.0541], ["Ga", 0.6676, 0.6667, 0.0534], ["Ga", 0.8346, 0.0008, 0.0528], ["Ga", 0.6654, 0.1657, 0.0527], ["Ga", 0.8344, 0.5, 0.0528], ["Ga", 0.9997, 0.8332, 0.0525], ["Ga", 0.9998, 0.3333, 0.0526], ["N", 0.0, 0.5, 0.0661], ["N", 0.1667, 0.8333, 0.0661], ["N", 0.0, 0.0, 0.0661], ["N", 0.1667, 0.3333, 0.0661], ["N", 0.3333, 0.6667, 0.0661], ["N", 0.3333, 0.1667, 0.0661], ["N", 0.5, 0.5, 0.0661], ["N", 0.6667, 0.8333, 0.0661], ["N", 0.5, 0.0, 0.0661], ["N", 0.6667, 0.3333, 0.0661], ["N", 0.8333, 0.6667, 0.0661], ["N", 0.8333, 0.1667, 0.0661], ["Ga", 0.0, 0.5, 0.1061], ["Ga", 0.1667, 0.8333, 0.1061], ["Ga", 0.0, 0.0, 0.1061], ["Ga", 0.1667, 0.3333, 0.1061], ["Ga", 0.3333, 0.6667, 0.1061], ["Ga", 0.3333, 0.1667, 0.1061], ["Ga", 0.5, 0.5, 0.1061], ["Ga", 0.6667, 0.8333, 0.1061], ["Ga", 0.5, 0.0, 0.1061], ["Ga", 0.6667, 0.3333, 0.1061], ["Ga", 0.8333, 0.6667, 0.1061], ["Ga", 0.8333, 0.1667, 0.1061], ["N", 0.1667, 0.6667, 0.1191], ["N", 0.3333, 1.0, 0.1191], ["N", 0.1667, 0.1667, 0.1191], ["N", 0.3333, 0.5, 0.1191], ["N", 0.5, 0.8333, 0.1191], ["N", 0.5, 0.3333, 0.1191], ["N", 0.6667, 0.6667, 0.1191], ["N", 0.8333, 1.0, 0.1191], ["N", 0.6667, 0.1667, 0.1191], ["N", 0.8333, 0.5, 0.1191], ["N", 0.0, 0.8333, 0.1191], ["N", 1.0, 0.3333, 0.1191], ["Ga", 0.1667, 0.6667, 0.1591], ["Ga", 0.3333, 1.0, 0.1591], ["Ga", 0.1667, 0.1667, 0.1591], ["Ga", 0.3333, 0.5, 0.1591], ["Ga", 0.5, 0.8333, 0.1591], ["Ga", 0.5, 0.3333, 0.1591], ["Ga", 0.6667, 0.6667, 0.1591], ["Ga", 0.8333, 1.0, 0.1591], ["Ga", 0.6667, 0.1667, 0.1591], ["Ga", 0.8333, 0.5, 0.1591], ["Ga", 0.0, 0.8333, 0.1591], ["Ga", 1.0, 0.3333, 0.1591], ["N", 0.0, 0.5, 0.1722], ["N", 0.1667, 0.8333, 0.1722], ["N", 0.0, 0.0, 0.1722], ["N", 0.1667, 0.3333, 0.1722], ["N", 0.3333, 0.6667, 0.1722], ["N", 0.3333, 0.1667, 0.1722], ["N", 0.5, 0.5, 0.1722], ["N", 0.6667, 0.8333, 0.1722], ["N", 0.5, 0.0, 0.1722], ["N", 0.6667, 0.3333, 0.1722], ["N", 0.8333, 0.6667, 0.1722], ["N", 0.8333, 0.1667, 0.1722], ["Ga", 0.0, 0.5, 0.2121], ["Ga", 0.1667, 0.8333, 0.2121], ["Ga", 0.0, 0.0, 0.2121], ["Ga", 0.1667, 0.3333, 0.2121], ["Ga", 0.3333, 0.6667, 0.2121], ["Ga", 0.3333, 0.1667, 0.2121], ["Ga", 0.5, 0.5, 0.2121], ["Ga", 0.6667, 0.8333, 0.2121], ["Ga", 0.5, 0.0, 0.2121], ["Ga", 0.6667, 0.3333, 0.2121], ["Ga", 0.8333, 0.6667, 0.2121], ["Ga", 0.8333, 0.1667, 0.2121], ["N", 0.1667, 0.6667, 0.2252], ["N", 0.3333, 1.0, 0.2252], ["N", 0.1667, 0.1667, 0.2252], ["N", 0.3333, 0.5, 0.2252], ["N", 0.5, 0.8333, 0.2252], ["N", 0.5, 0.3333, 0.2252], ["N", 0.6667, 0.6667, 0.2252], ["N", 0.8333, 1.0, 0.2252], ["N", 0.6667, 0.1667, 0.2252], ["N", 0.8333, 0.5, 0.2252], ["N", 0.0, 0.8333, 0.2252], ["N", 1.0, 0.3333, 0.2252], ["H", 0.3333, 1.0, 0.246], ["H", 0.1667, 0.1667, 0.246], ["H", 0.3333, 0.5, 0.246], ["H", 0.5, 0.8333, 0.246], ["H", 0.6667, 0.6667, 0.246], ["H", 0.6667, 0.1667, 0.246], ["H", 0.8333, 0.5, 0.246], ["H", 0.0, 0.8333, 0.246], ["H", 1.0, 0.3333, 0.246], ["Si", 0.5353, 0.5343, 0.8547], ["O", 0.0322, 0.5872, 0.8884], ["O", 0.0827, 0.7146, 0.7021], ["Si", 0.5386, 0.68, 0.9499], ["O", 0.0441, 0.7741, 0.8561], ["O", 0.44, 0.4689, 0.7044], ["N", 0.6346, 0.8317, 0.8111], ["O", 0.3201, 0.7133, 0.6093], ["O", 0.6213, 0.69, 0.8667], ["Si", 0.4847, 0.3894, 0.8019], ["O", 0.5538, 0.8745, 0.8795], ["O", 0.171, 0.5198, 0.7051], ["Si", 0.6838, 0.7093, 0.8072], ["Si", 0.0035, 0.7165, 0.8879], ["Si", 0.7361, 0.2307, 0.883], ["Si", 0.6333, 0.7958, 0.8904], ["O", 0.2982, 0.3217, 0.9127], ["N", 0.7969, 0.6618, 0.6133], ["O", 0.8379, 0.6524, 0.8898], ["Nb", 0.7923, 0.168, 0.7569], ["Nb", 0.9347, 0.4608, 0.7896], ["O", 0.2526, 0.7031, 0.92], ["Si", 0.9033, 0.1309, 0.691], ["N", 0.2748, 0.7127, 0.8622], ["O", 0.7857, 0.3903, 0.8918], ["O", 0.4318, 0.9388, 0.8392], ["O", 0.8342, 0.759, 0.8227], ["O", 0.5197, 0.2788, 0.818], ["O", 0.0763, 0.2167, 0.6907], ["O", 0.54, 0.5345, 0.9615], ["O", 0.7995, 0.3813, 0.8187], ["N", 0.7496, 0.3044, 0.7523], ["N", 0.4418, 0.065, 0.725], ["Nb", 0.9556, 0.0879, 0.8809], ["O", 0.806, 0.6239, 0.9625], ["O", 0.655, 0.1322, 0.6251], ["N", 0.1166, 0.8791, 0.812], ["O", 0.2832, 0.0747, 0.9273], ["O", 0.7141, 0.9381, 0.6399], ["Si", 0.1682, 0.6702, 0.6216], ["O", 0.0903, 0.0777, 0.769], ["N", 0.6463, 0.3362, 0.9622], ["O", 0.6538, 0.2735, 0.699], ["O", 0.1866, 0.8298, 0.9629], ["O", 0.7949, 0.1668, 0.9632], ["O", 0.8609, 0.1871, 0.6634], ["O", 0.8596, 0.1622, 0.7212], ["Nb", 0.5469, 0.9293, 0.8052], ["O", 0.3597, 0.0613, 0.7784], ["Si", 0.6462, 0.2501, 0.8262], ["Nb", 0.2093, 0.7581, 0.8253], ["O", 0.1653, 0.692, 0.6538], ["Nb", 0.2037, 0.176, 0.9412], ["N", 0.185, 0.4705, 0.9018], ["O", 0.3156, 0.3275, 0.797], ["N", 0.9653, 0.2813, 0.7793], ["O", 0.8135, 0.9607, 0.6885], ["O", 0.636, 0.4776, 0.9192], ["Si", 0.6612, 0.8876, 0.6721], ["O", 0.5118, 0.5213, 0.6082], ["O", 0.0588, 0.0469, 0.964], ["N", 0.6483, 0.3715, 0.6133], ["Si", 0.7139, 0.5553, 0.762], ["Si", 0.1453, 0.8025, 0.6737], ["O", 0.3768, 0.6392, 0.9609], ["O", 0.3421, 0.805, 0.7954], ["Nb", 0.4915, 0.0764, 0.6862], ["O", 0.0556, 0.5164, 0.9605], ["O", 0.6502, 0.1426, 0.9097], ["Nb", 0.2762, 0.9023, 0.9299], ["Si", 0.6386, 0.5156, 0.6242], ["Nb", 0.1944, 0.5099, 0.9419], ["Si", 0.5594, 0.2068, 0.6259], ["N", 0.4744, 0.0054, 0.9579], ["N", 0.2175, 0.3491, 0.7414], ["O", 0.3774, 0.9469, 0.8946], ["O", 0.6608, 0.1286, 0.8105], ["O", 0.1273, 0.7903, 0.6081], ["N", 0.086, 0.5835, 0.8128], ["O", 0.8503, 0.5658, 0.7791], ["Si", 0.7018, 0.3705, 0.725], ["O", 0.5656, 0.4227, 0.7732], ["O", 0.5514, 0.6986, 0.9174], ["O", 0.3286, 0.4785, 0.6644], ["N", 0.5994, 0.9928, 0.7652], ["O", 0.5752, 0.7193, 0.6754], ["O", 0.8868, 0.1631, 0.609], ["Si", 0.2484, 0.3721, 0.8861], ["O", 0.0541, 0.5397, 0.7555], ["O", 0.7096, 0.6916, 0.7746], ["O", 0.3518, 0.7639, 0.7347], ["O", 0.1722, 0.837, 0.7521], ["Nb", 0.413, 0.9485, 0.7519], ["N", 0.7269, 0.5273, 0.7289], ["Si", 0.6659, 0.4907, 0.9513], ["O", 0.4425, 0.1131, 0.6009], ["Nb", 0.1495, 0.2748, 0.7735], ["O", 0.5967, 0.5124, 0.6563], ["O", 0.3387, 0.2489, 0.9686], ["O", 0.6323, 0.2028, 0.8578], ["Nb", 0.1624, 0.6561, 0.7287], ["O", 0.0476, 0.5222, 0.6096], ["O", 0.1693, 0.3486, 0.9605], ["Nb", 0.171, 0.964, 0.7769], ["Si", 0.1906, 0.6192, 0.8903], ["O", 0.035, 0.1166, 0.9138], ["O", 0.0189, 0.9932, 0.6098], ["O", 0.1268, 0.2518, 0.8678], ["Nb", 0.2358, 0.396, 0.6999], ["O", 0.9912, 0.9828, 0.8521], ["N", 0.5564, 0.5455, 0.8201], ["O", 0.0966, 0.8301, 0.9099], ["O", 0.6536, 0.8169, 0.9645], ["Nb", 0.9763, 0.8206, 0.6254], ["Si", 0.4163, 0.8767, 0.87], ["Si", 0.4939, 0.5487, 0.6745], ["O", 0.4852, 0.1847, 0.6545], ["Nb", 0.6412, 0.1655, 0.9473], ["O", 0.608, 0.4483, 0.8668], ["Si", 0.7829, 0.1079, 0.635], ["Si", 0.7177, 0.4894, 0.8913], ["N", 0.0193, 0.8303, 0.6607], ["Si", 0.9873, 0.855, 0.8355], ["O", 0.8541, 0.1886, 0.8766], ["O", 0.7928, 0.914, 0.8938], ["O", 0.2932, 0.9401, 0.678], ["O", 0.3757, 0.4632, 0.8651], ["N", 0.5718, 0.9702, 0.6808]]}, "structure_after_r2scan": {"lattice_angstrom": [[9.567, 5.524, 0.0], [-9.567, 5.524, 0.0], [0.0, 0.0, 48.972]], "sites_fractional": [["Ga", 0.0025, 0.5024, 0.5734], ["Ga", 0.1596, 0.8269, 0.5702], ["Ga", 0.0006, 0.0025, 0.5742], ["Ga", 0.1656, 0.3347, 0.5684], ["Ga", 0.3318, 0.6731, 0.5737], ["Ga", 0.3457, 0.1623, 0.5729], ["Ga", 0.4975, 0.5001, 0.5725], ["Ga", 0.6668, 0.8352, 0.5684], ["Ga", 0.4946, 0.0135, 0.5742], ["Ga", 0.6691, 0.3438, 0.5759], ["Ga", 0.8255, 0.6645, 0.5748], ["Ga", 0.8341, 0.1682, 0.574], ["N", 0.1661, 0.6656, 0.5579], ["N", 0.3238, 0.9913, 0.5575], ["N", 0.1738, 0.1692, 0.5618], ["N", 0.3317, 0.5048, 0.5605], ["N", 0.5018, 0.8434, 0.5618], ["N", 0.4995, 0.3346, 0.5593], ["N", 0.6634, 0.6681, 0.5587], ["N", 0.8349, 0.0012, 0.5597], ["N", 0.6687, 0.1731, 0.5614], ["N", 0.8356, 0.5033, 0.5605], ["N", 0.9933, 0.8317, 0.56], ["N", 0.9992, 0.3336, 0.5595], ["Ga", 0.1661, 0.6662, 0.5193], ["Ga", 0.332, 0.9986, 0.5189], ["Ga", 0.1682, 0.1657, 0.5202], ["Ga", 0.3344, 0.5019, 0.5199], ["Ga", 0.4991, 0.8353, 0.5203], ["Ga", 0.5006, 0.3333, 0.5201], ["Ga", 0.6673, 0.6662, 0.5193], ["Ga", 0.8346, 0.0011, 0.5197], ["Ga", 0.6671, 0.1684, 0.5211], ["Ga", 0.8333, 0.5003, 0.5208], ["Ga", 0.9982, 0.8322, 0.5203], ["Ga", 0.9987, 0.334, 0.5196], ["N", 0.0, 0.5, 0.5068], ["N", 0.1667, 0.8333, 0.5068], ["N", 0.0, 0.0, 0.5068], ["N", 0.1667, 0.3333, 0.5068], ["N", 0.3333, 0.6667, 0.5068], ["N", 0.3333, 0.1667, 0.5068], ["N", 0.5, 0.5, 0.5068], ["N", 0.6667, 0.8333, 0.5068], ["N", 0.5, 0.0, 0.5068], ["N", 0.6667, 0.3333, 0.5068], ["N", 0.8333, 0.6667, 0.5068], ["N", 0.8333, 0.1667, 0.5068], ["Ga", 0.0, 0.5, 0.4669], ["Ga", 0.1667, 0.8333, 0.4669], ["Ga", 0.0, 0.0, 0.4669], ["Ga", 0.1667, 0.3333, 0.4669], ["Ga", 0.3333, 0.6667, 0.4669], ["Ga", 0.3333, 0.1667, 0.4669], ["Ga", 0.5, 0.5, 0.4669], ["Ga", 0.6667, 0.8333, 0.4669], ["Ga", 0.5, 0.0, 0.4669], ["Ga", 0.6667, 0.3333, 0.4669], ["Ga", 0.8333, 0.6667, 0.4669], ["Ga", 0.8333, 0.1667, 0.4669], ["N", 0.1667, 0.6667, 0.4538], ["N", 0.3333, 1.0, 0.4538], ["N", 0.1667, 0.1667, 0.4538], ["N", 0.3333, 0.5, 0.4538], ["N", 0.5, 0.8333, 0.4538], ["N", 0.5, 0.3333, 0.4538], ["N", 0.6667, 0.6667, 0.4538], ["N", 0.8333, 1.0, 0.4538], ["N", 0.6667, 0.1667, 0.4538], ["N", 0.8333, 0.5, 0.4538], ["N", 0.0, 0.8333, 0.4538], ["N", 1.0, 0.3333, 0.4538], ["Ga", 0.1667, 0.6667, 0.4138], ["Ga", 0.3333, 1.0, 0.4138], ["Ga", 0.1667, 0.1667, 0.4138], ["Ga", 0.3333, 0.5, 0.4138], ["Ga", 0.5, 0.8333, 0.4138], ["Ga", 0.5, 0.3333, 0.4138], ["Ga", 0.6667, 0.6667, 0.4138], ["Ga", 0.8333, 1.0, 0.4138], ["Ga", 0.6667, 0.1667, 0.4138], ["Ga", 0.8333, 0.5, 0.4138], ["Ga", 0.0, 0.8333, 0.4138], ["Ga", 1.0, 0.3333, 0.4138], ["N", 0.0, 0.5, 0.4008], ["N", 0.1667, 0.8333, 0.4008], ["N", 0.0, 0.0, 0.4008], ["N", 0.1667, 0.3333, 0.4008], ["N", 0.3333, 0.6667, 0.4008], ["N", 0.3333, 0.1667, 0.4008], ["N", 0.5, 0.5, 0.4008], ["N", 0.6667, 0.8333, 0.4008], ["N", 0.5, 0.0, 0.4008], ["N", 0.6667, 0.3333, 0.4008], ["N", 0.8333, 0.6667, 0.4008], ["N", 0.8333, 0.1667, 0.4008], ["Ga", 0.0, 0.5, 0.3608], ["Ga", 0.1667, 0.8333, 0.3608], ["Ga", 0.0, 0.0, 0.3608], ["Ga", 0.1667, 0.3333, 0.3608], ["Ga", 0.3333, 0.6667, 0.3608], ["Ga", 0.3333, 0.1667, 0.3608], ["Ga", 0.5, 0.5, 0.3608], ["Ga", 0.6667, 0.8333, 0.3608], ["Ga", 0.5, 0.0, 0.3608], ["Ga", 0.6667, 0.3333, 0.3608], ["Ga", 0.8333, 0.6667, 0.3608], ["Ga", 0.8333, 0.1667, 0.3608], ["N", 0.1667, 0.6667, 0.3477], ["N", 0.3333, 1.0, 0.3477], ["N", 0.1667, 0.1667, 0.3477], ["N", 0.3333, 0.5, 0.3477], ["N", 0.5, 0.8333, 0.3477], ["N", 0.5, 0.3333, 0.3477], ["N", 0.6667, 0.6667, 0.3477], ["N", 0.8333, 1.0, 0.3477], ["N", 0.6667, 0.1667, 0.3477], ["N", 0.8333, 0.5, 0.3477], ["N", 0.0, 0.8333, 0.3477], ["N", 1.0, 0.3333, 0.3477], ["H", 0.3333, 1.0, 0.3269], ["H", 0.1667, 0.1667, 0.3269], ["H", 0.3333, 0.5, 0.3269], ["H", 0.5, 0.8333, 0.3269], ["H", 0.6667, 0.6667, 0.3269], ["H", 0.6667, 0.1667, 0.3269], ["H", 0.8333, 0.5, 0.3269], ["H", 0.0, 0.8333, 0.3269], ["H", 1.0, 0.3333, 0.3269], ["Ga", 0.0045, 0.4986, 0.9988], ["Ga", 0.1695, 0.8332, 0.9991], ["Ga", 0.005, 0.0019, 0.9995], ["Ga", 0.1663, 0.3276, 0.0002], ["Ga", 0.3396, 0.6665, 0.001], ["Ga", 0.3363, 0.1713, 0.0017], ["Ga", 0.5028, 0.4986, 0.0022], ["Ga", 0.6694, 0.8336, 0.0013], ["Ga", 0.4949, 0.9982, 0.9982], ["Ga", 0.6675, 0.3309, 0.0006], ["Ga", 0.8331, 0.6625, 0.999], ["Ga", 0.8301, 0.1642, 0.9996], ["N", 0.1713, 0.6654, 0.0123], ["N", 0.3314, 0.0009, 0.0131], ["N", 0.1671, 0.1672, 0.0147], ["N", 0.3339, 0.497, 0.0129], ["N", 0.5004, 0.8341, 0.0131], ["N", 0.5044, 0.3361, 0.0147], ["N", 0.6694, 0.6662, 0.014], ["N", 0.8364, 0.0004, 0.0125], ["N", 0.6637, 0.1629, 0.0137], ["N", 0.8398, 0.4988, 0.0127], ["N", 0.9999, 0.8304, 0.0116], ["N", 0.0006, 0.3309, 0.0122], ["Ga", 0.1669, 0.6664, 0.0526], ["Ga", 0.3335, 0.0002, 0.0527], ["Ga", 0.1666, 0.1668, 0.0535], ["Ga", 0.3331, 0.4992, 0.0531], ["Ga", 0.5, 0.8343, 0.0529], ["Ga", 0.5008, 0.3336, 0.0537], ["Ga", 0.6678, 0.6668, 0.0533], ["Ga", 0.8343, 0.0007, 0.0526], ["Ga", 0.6658, 0.1659, 0.0528], ["Ga", 0.8344, 0.4999, 0.0525], ["Ga", 0.9998, 0.8328, 0.0521], ["Ga", 0.9997, 0.333, 0.0524], ["N", 0.0, 0.5, 0.0661], ["N", 0.1667, 0.8333, 0.0661], ["N", 0.0, 0.0, 0.0661], ["N", 0.1667, 0.3333, 0.0661], ["N", 0.3333, 0.6667, 0.0661], ["N", 0.3333, 0.1667, 0.0661], ["N", 0.5, 0.5, 0.0661], ["N", 0.6667, 0.8333, 0.0661], ["N", 0.5, 0.0, 0.0661], ["N", 0.6667, 0.3333, 0.0661], ["N", 0.8333, 0.6667, 0.0661], ["N", 0.8333, 0.1667, 0.0661], ["Ga", 0.0, 0.5, 0.1061], ["Ga", 0.1667, 0.8333, 0.1061], ["Ga", 0.0, 0.0, 0.1061], ["Ga", 0.1667, 0.3333, 0.1061], ["Ga", 0.3333, 0.6667, 0.1061], ["Ga", 0.3333, 0.1667, 0.1061], ["Ga", 0.5, 0.5, 0.1061], ["Ga", 0.6667, 0.8333, 0.1061], ["Ga", 0.5, 0.0, 0.1061], ["Ga", 0.6667, 0.3333, 0.1061], ["Ga", 0.8333, 0.6667, 0.1061], ["Ga", 0.8333, 0.1667, 0.1061], ["N", 0.1667, 0.6667, 0.1191], ["N", 0.3333, 1.0, 0.1191], ["N", 0.1667, 0.1667, 0.1191], ["N", 0.3333, 0.5, 0.1191], ["N", 0.5, 0.8333, 0.1191], ["N", 0.5, 0.3333, 0.1191], ["N", 0.6667, 0.6667, 0.1191], ["N", 0.8333, 1.0, 0.1191], ["N", 0.6667, 0.1667, 0.1191], ["N", 0.8333, 0.5, 0.1191], ["N", 0.0, 0.8333, 0.1191], ["N", 1.0, 0.3333, 0.1191], ["Ga", 0.1667, 0.6667, 0.1591], ["Ga", 0.3333, 1.0, 0.1591], ["Ga", 0.1667, 0.1667, 0.1591], ["Ga", 0.3333, 0.5, 0.1591], ["Ga", 0.5, 0.8333, 0.1591], ["Ga", 0.5, 0.3333, 0.1591], ["Ga", 0.6667, 0.6667, 0.1591], ["Ga", 0.8333, 1.0, 0.1591], ["Ga", 0.6667, 0.1667, 0.1591], ["Ga", 0.8333, 0.5, 0.1591], ["Ga", 0.0, 0.8333, 0.1591], ["Ga", 1.0, 0.3333, 0.1591], ["N", 0.0, 0.5, 0.1722], ["N", 0.1667, 0.8333, 0.1722], ["N", 0.0, 0.0, 0.1722], ["N", 0.1667, 0.3333, 0.1722], ["N", 0.3333, 0.6667, 0.1722], ["N", 0.3333, 0.1667, 0.1722], ["N", 0.5, 0.5, 0.1722], ["N", 0.6667, 0.8333, 0.1722], ["N", 0.5, 0.0, 0.1722], ["N", 0.6667, 0.3333, 0.1722], ["N", 0.8333, 0.6667, 0.1722], ["N", 0.8333, 0.1667, 0.1722], ["Ga", 0.0, 0.5, 0.2121], ["Ga", 0.1667, 0.8333, 0.2121], ["Ga", 0.0, 0.0, 0.2121], ["Ga", 0.1667, 0.3333, 0.2121], ["Ga", 0.3333, 0.6667, 0.2121], ["Ga", 0.3333, 0.1667, 0.2121], ["Ga", 0.5, 0.5, 0.2121], ["Ga", 0.6667, 0.8333, 0.2121], ["Ga", 0.5, 0.0, 0.2121], ["Ga", 0.6667, 0.3333, 0.2121], ["Ga", 0.8333, 0.6667, 0.2121], ["Ga", 0.8333, 0.1667, 0.2121], ["N", 0.1667, 0.6667, 0.2252], ["N", 0.3333, 1.0, 0.2252], ["N", 0.1667, 0.1667, 0.2252], ["N", 0.3333, 0.5, 0.2252], ["N", 0.5, 0.8333, 0.2252], ["N", 0.5, 0.3333, 0.2252], ["N", 0.6667, 0.6667, 0.2252], ["N", 0.8333, 1.0, 0.2252], ["N", 0.6667, 0.1667, 0.2252], ["N", 0.8333, 0.5, 0.2252], ["N", 0.0, 0.8333, 0.2252], ["N", 1.0, 0.3333, 0.2252], ["H", 0.3333, 1.0, 0.246], ["H", 0.1667, 0.1667, 0.246], ["H", 0.3333, 0.5, 0.246], ["H", 0.5, 0.8333, 0.246], ["H", 0.6667, 0.6667, 0.246], ["H", 0.6667, 0.1667, 0.246], ["H", 0.8333, 0.5, 0.246], ["H", 0.0, 0.8333, 0.246], ["H", 1.0, 0.3333, 0.246], ["Si", 0.5251, 0.5123, 0.8545], ["O", 0.0161, 0.5596, 0.8869], ["O", 0.0771, 0.6988, 0.7018], ["Si", 0.5336, 0.6726, 0.9499], ["O", 0.0346, 0.754, 0.8549], ["O", 0.443, 0.473, 0.7044], ["N", 0.6253, 0.8075, 0.8119], ["O", 0.3204, 0.7096, 0.6093], ["O", 0.6124, 0.6669, 0.8671], ["Si", 0.4821, 0.3678, 0.8014], ["O", 0.5395, 0.8508, 0.8792], ["O", 0.1726, 0.5079, 0.7043], ["Si", 0.6763, 0.6872, 0.807], ["Si", 0.9856, 0.6872, 0.8853], ["Si", 0.7264, 0.2094, 0.884], ["Si", 0.6241, 0.7772, 0.8896], ["O", 0.2906, 0.3058, 0.9121], ["N", 0.8, 0.6588, 0.6137], ["O", 0.8219, 0.6249, 0.8879], ["Nb", 0.7945, 0.1513, 0.7552], ["Nb", 0.9286, 0.439, 0.7877], ["O", 0.2346, 0.6821, 0.919], ["Si", 0.9048, 0.1194, 0.6891], ["N", 0.2626, 0.6908, 0.8617], ["O", 0.7641, 0.3631, 0.8964], ["O", 0.4222, 0.9181, 0.8387], ["O", 0.8269, 0.7378, 0.8224], ["O", 0.5131, 0.2553, 0.8178], ["O", 0.076, 0.2047, 0.6883], ["O", 0.5351, 0.528, 0.9623], ["O", 0.7926, 0.3604, 0.8166], ["N", 0.7602, 0.296, 0.7515], ["N", 0.4474, 0.0557, 0.7251], ["Nb", 0.9479, 0.0689, 0.8797], ["O", 0.8005, 0.6208, 0.9625], ["O", 0.6512, 0.1257, 0.624], ["N", 0.1103, 0.8618, 0.8107], ["O", 0.2654, 0.0528, 0.926], ["O", 0.7103, 0.9316, 0.6374], ["Si", 0.1686, 0.6665, 0.6217], ["O", 0.0928, 0.061, 0.7675], ["N", 0.6475, 0.3329, 0.9624], ["O", 0.6606, 0.2601, 0.6983], ["O", 0.1881, 0.8237, 0.9624], ["O", 0.8006, 0.1699, 0.963], ["O", 0.8586, 0.1793, 0.6623], ["O", 0.859, 0.1433, 0.7194], ["Nb", 0.5424, 0.9087, 0.8052], ["O", 0.3613, 0.0397, 0.7785], ["Si", 0.6424, 0.2305, 0.8259], ["Nb", 0.2031, 0.7378, 0.8238], ["O", 0.1631, 0.6851, 0.6537], ["Nb", 0.196, 0.1631, 0.9404], ["N", 0.1761, 0.4517, 0.9017], ["O", 0.3137, 0.3069, 0.7955], ["N", 0.9615, 0.2553, 0.7785], ["O", 0.8153, 0.9492, 0.685], ["O", 0.6252, 0.4712, 0.9198], ["Si", 0.6597, 0.8792, 0.6701], ["O", 0.5152, 0.5195, 0.6085], ["O", 0.0491, 0.0412, 0.9638], ["N", 0.6478, 0.3665, 0.6137], ["Si", 0.7115, 0.5371, 0.7615], ["Si", 0.1443, 0.793, 0.6747], ["O", 0.3713, 0.6324, 0.9606], ["O", 0.3396, 0.7862, 0.7945], ["Nb", 0.4932, 0.0675, 0.6866], ["O", 0.0537, 0.507, 0.9609], ["O", 0.6368, 0.1094, 0.9092], ["Nb", 0.2485, 0.877, 0.9265], ["Si", 0.6415, 0.5125, 0.6248], ["Nb", 0.189, 0.4973, 0.9414], ["Si", 0.557, 0.2018, 0.6265], ["N", 0.4876, 0.0077, 0.96], ["N", 0.2153, 0.3282, 0.7393], ["O", 0.3617, 0.925, 0.8936], ["O", 0.6558, 0.1032, 0.8129], ["O", 0.1293, 0.7883, 0.6082], ["N", 0.0793, 0.5642, 0.8119], ["O", 0.8512, 0.5505, 0.7777], ["Si", 0.7072, 0.3579, 0.7244], ["O", 0.5673, 0.4016, 0.7732], ["O", 0.5453, 0.6863, 0.9175], ["O", 0.329, 0.4599, 0.6627], ["N", 0.6023, 0.9782, 0.7654], ["O", 0.5718, 0.7115, 0.6724], ["O", 0.8859, 0.1628, 0.6085], ["Si", 0.2393, 0.3547, 0.8854], ["O", 0.0641, 0.5238, 0.7557], ["O", 0.7022, 0.6699, 0.7745], ["O", 0.3535, 0.7495, 0.7334], ["O", 0.1723, 0.8183, 0.7511], ["Nb", 0.4184, 0.9335, 0.7512], ["N", 0.7237, 0.5107, 0.7284], ["Si", 0.6617, 0.4842, 0.9516], ["O", 0.4396, 0.1103, 0.6013], ["Nb", 0.1491, 0.2558, 0.7721], ["O", 0.5999, 0.5055, 0.6566], ["O", 0.3354, 0.2279, 0.9669], ["O", 0.6315, 0.1947, 0.8582], ["Nb", 0.163, 0.6442, 0.7287], ["O", 0.0479, 0.5194, 0.6093], ["O", 0.1711, 0.3407, 0.9609], ["Nb", 0.1723, 0.9471, 0.7758], ["Si", 0.1762, 0.5954, 0.8891], ["O", 0.0301, 0.0925, 0.9123], ["O", 0.0246, 0.9947, 0.6105], ["O", 0.1182, 0.2344, 0.8671], ["Nb", 0.2358, 0.3839, 0.6994], ["O", 0.9847, 0.9643, 0.8512], ["N", 0.5514, 0.5225, 0.8201], ["O", 0.0725, 0.8002, 0.9087], ["O", 0.6474, 0.8095, 0.9646], ["Nb", 0.9801, 0.8199, 0.6261], ["Si", 0.4032, 0.8532, 0.8691], ["Si", 0.4918, 0.5405, 0.6737], ["O", 0.4821, 0.1775, 0.6549], ["Nb", 0.643, 0.1601, 0.9463], ["O", 0.588, 0.4194, 0.8678], ["Si", 0.7797, 0.1022, 0.6343], ["Si", 0.6994, 0.4648, 0.8921], ["N", 0.0235, 0.8285, 0.6608], ["Si", 0.9814, 0.8371, 0.8341], ["O", 0.8507, 0.1763, 0.8776], ["O", 0.7831, 0.8974, 0.8927], ["O", 0.293, 0.9288, 0.679], ["O", 0.3651, 0.447, 0.8645], ["N", 0.5739, 0.9627, 0.6799]]}, "definitions": "The barrier for holes is the channel's valence edge less the insulator's, and that for electrons is the insulator's conduction edge less the channel's. By our own rule, the glass's valence edge passes over one filled level for every 20 anions, which in oxides usually puts it 0.2 to 0.7 eV under the highest, and with nitrogen can put it further. Its conduction edge passes over up to as many empty levels that are spread over fewer than ten atoms.", "run_times": ["r²SCAN and HSE06 on the channel's crystal (4 atoms): 11 s on 16 vCPUs (Intel Xeon).", "melt, quench and vibrations of the glass with PET-MAD, 6 runs (111 atoms): 1,052 to 2,644 s each on 4 vCPUs (AMD EPYC, Intel Xeon).", "r²SCAN relaxation of the glass in the DFT code, 6 runs (111 atoms): 188 to 698 s each on 16 vCPUs (AMD EPYC).", "levels of the glass in the DFT code, once with HSE06 and twice with dielectric-dependent PBE0, 6 runs (111 atoms): 223 to 380 s each on 16 vCPUs (AMD EPYC).", "melt and quench of the insulator on the channel with PET-MAD, 10 runs (296 atoms): 848 to 4,477 s each on 16 vCPUs (AMD EPYC, Intel Xeon).", "r²SCAN relaxation of the stack in the DFT code, 10 runs (386 atoms): 405 to 995 s each on 16 vCPUs (AMD EPYC, Intel Xeon)."]}